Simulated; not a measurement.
{"formula": "Ag2O", "space_group": "Pn-3m", "property": "band gap", "method": {"name": "HSE06, without phonons or spin–orbit coupling, but for the values that name the coupling", "program": "dft", "known_error": "In our tests on 80 compounds of Cu or Ag, HSE06 missed the measured gap by 0.35 eV on average, and was usually too narrow."}, "notes": ["The change that spin–orbit coupling makes to the gap is from HSE06 made self-consistent with it."], "structure": {"origin_choice": 2, "cell": {"a": 4.757}, "sites": [["Ag", "4b", 0, 0, 0], ["O", "2a", 0.25, 0.25, 0.25]], "relaxed_in": "r²SCAN", "starting_structure": "a measured one from the Crystallography Open Database"}, "values": {"band_gap_eV": 1.14, "gap_type": "direct", "valence_top_at": "Γ", "conduction_bottom_at": "Γ", "least_direct_gap_eV": 1.14, "band_gap_with_spin_orbit_eV": 0.99, "least_direct_gap_with_spin_orbit_eV": 0.99}, "measured": ["The measured optical gap is about 1.34 eV, from a Tauc plot that assumes an indirect gap, at an unstated temperature, by diffuse reflectance, on a powder, taken here to be of the form with space group Pn-3m (Su et al., Scientific Reports, 2021).", "A measured optical gap includes the effect of vibrations, which usually narrow it, by as much as 1 eV in the widest gaps. The exciton's binding lowers it too, and only some calculations include that. It can lie above a calculated one where the gap is indirect or forbidden, or where it is read from a Tauc plot, which depends on the kind of transition that is assumed.", "Measured: band gap 1.2 eV.", "Measured: band gap 1.46 eV.", "Measured: band gap 1.2 eV (300 K)."], "ground_state": {"method": "r²SCAN", "program": "dft", "energy_above_hull_meV_per_atom": 0, "band_gap_eV": 0.24, "magnetic_order": "none"}, "run_times": {"this_property": ["HSE06 single point (6 atoms, 128 k-points): 14 s on 16 vCPUs (AMD EPYC).", "r²SCAN+SOC single point with band energies (6 atoms, 108 k-points, with a search for the band edges): 8 s on 16 vCPUs (AMD EPYC).", "HSE06+SOC single point (6 atoms, 128 k-points): 57 s on 16 vCPUs (Intel Xeon).", "HSE06+SOC single point with band energies (6 atoms, 128 k-points, bands at 2 k-points): 2.2 min on 16 vCPUs (AMD EPYC).", "Together these used 57 vCPU-minutes."]}}